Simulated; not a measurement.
{"material": "amorphous Hf₃₈Al₂₉Y₂₆Zr₇ oxide", "family": "amorphous high-κ oxides", "design": {"base": "Hf", "second": "Y", "second_percent": 26, "third": "Zr", "third_percent": 7, "fourth": "Al", "fourth_percent": 29, "nitrogen": 0}, "nominal_atomic_percent": {"Al": 10.64, "Hf": 13.94, "O": 63.3, "Y": 9.54, "Zr": 2.57}, "method": "One cell of this glass, which learned potentials quenched from the melt and DFT then relaxed. One cell's values scatter about the glass's. Springs kept the hot anions from pairing. So fast a quench leaves more disorder than a real glass has, and the composition may really crystallise or unmix. VASP then calculated the cells in r²SCAN+rVV10 at one k-point, without spin. A cell counts as relaxed if no force is over 0.15 eV/Å. A learned potential proposes how the ions follow a strain or a field, and directions in which it slides are pinned. That can leave one cell's modulus a fifth too high. The moduli are Voigt's averages, an upper bound. Neighbours are counted within 1.32 times the cation's usual distance to its three nearest anions, and their means are over the cations. The mean bond length averages each kind of bond's median. The formation energy is from the elements' crystals and molecules, whose runs had their own cutoff and k-meshes, with no correction. The electrons' responses are plain r²SCAN's. The spectrum is of independent electrons on a finer mesh, with the empty bands raised by HSE06's shift. Tauc's line is fitted where α is 30,000 to 200,000 per cm, and no gap is given where it ends well below the cells' lowest transitions. The index is at 633 nm, from ε∞ in a finite field, with that spectrum's dispersion.", "check_against_measurements": {"summary": "Against measurements on dense films and bulk glasses of oxides and oxynitrides, this method's mean error, and its root-mean-square error in a change, were: density 1% low and 5% (45 cases); Young's modulus 18% low and 21% (29 cases); index 1% high and 3% (34 cases); dielectric constant κ 3% low and 37% (76 cases); Tauc gap 13% low and 23% (31 cases, and 1 with no value). Over amorphous materials of all sorts, they were 1% high and 2% for 50 bond lengths, and 1% high and 13% for 53 coordination numbers. No formation energy or thermal conductivity was compared.", "properties": {"density": {"bar": "met", "least_change_taken_as_resolved": "12%"}, "Young's modulus": {"bar": "missed, with an error in a change of 21% (23% among films), against a bar of 11% and 64% for predicting no change", "least_change_taken_as_resolved": "26%"}, "refractive index": {"bar": "missed, with an error in a change of 4.1% among films, against a bar of 3.5% and 19% for predicting no change", "least_change_taken_as_resolved": "7%"}, "dielectric constant κ": {"bar": "missed, with an error in a change of 37% (45% among films), against a bar of 15% and 90% for predicting no change", "least_change_taken_as_resolved": "57%"}, "Tauc gap": {"bar": "missed, with an error in a change of 23%, against a bar of 9% and 39% for predicting no change", "least_change_taken_as_resolved": "26%"}, "mean bond length": {"bar": "missed, with an error in a change of 2.7% among films, against a bar of 2% and 22% for predicting no change", "least_change_taken_as_resolved": "4%"}, "mean coordination number": {"bar": "missed, with an error in a change of 13% (15% among films), against a bar of 10% and 69% for predicting no change", "least_change_taken_as_resolved": "17%"}}}, "atoms_in_the_cell": {"Al": 11, "Hf": 13, "O": 62, "Y": 9, "Zr": 3}, "density_g_per_cm3": 6.474, "youngs_modulus_gpa": 132.122, "mean_coordination": 6.056, "mean_bond_length_angstrom": 2.104, "formation_energy_ev_per_atom": -3.623, "bulk_modulus_gpa": 105.381, "shear_modulus_gpa": 51.169, "failures": [], "structure_from_the_learned_potential": {"cubic_cell_side_angstrom": 10.684, "positions_angstrom": {"Al": [[7.1, 0.603, 7.683], [1.02, 0.934, 0.521], [2.716, 1.454, 3.127], [1.425, 7.809, 4.261], [1.43, 4.136, 7.878], [6.3, 8.005, 0.379], [5.776, 5.229, 1.212], [1.585, 1.132, 6.335], [3.237, 3.371, 5.656], [5.922, 4.983, 5.724], [0.818, 8.234, 0.1]], "Hf": [[5.477, 2.801, 3.27], [9.196, 10.074, 6.345], [0.07, 4.797, 0.233], [8.354, 4.833, 8.887], [6.189, 7.402, 3.235], [3.973, 9.848, 4.448], [0.621, 4.203, 3.652], [4.483, 5.521, 9.016], [2.17, 8.64, 7.763], [8.733, 2.931, 5.487], [2.936, 3.21, 0.257], [6.506, 2.567, 10.404], [3.648, 0.951, 8.527]], "O": [[10.173, 4.649, 5.262], [4.785, 3.86, 4.878], [8.78, 3.281, 7.603], [10.682, 0.642, 5.637], [1.607, 7.812, 6.019], [5.387, 0.41, 7.821], [5.671, 6.619, 5.149], [7.116, 8.969, 9.812], [4.66, 2.4, 9.736], [10.075, 0.94, 10.592], [9.708, 8.663, 0.221], [1.151, 1.36, 2.257], [0.842, 2.463, 7.505], [2.238, 2.997, 4.22], [9.685, 0.184, 8.162], [0.011, 4.738, 8.783], [7.563, 1.327, 9.234], [5.823, 9.149, 4.143], [2.294, 0.451, 4.687], [9.148, 0.529, 2.276], [8.851, 3.371, 10.435], [8.072, 6.92, 3.715], [7.413, 2.406, 3.804], [7.405, 8.896, 1.855], [6.512, 3.689, 1.586], [6.929, 6.54, 1.233], [0.365, 8.845, 3.401], [8.043, 6.379, 7.701], [1.452, 6.093, 3.777], [3.479, 7.053, 7.996], [3.77, 9.646, 9.237], [2.717, 4.321, 9.13], [7.447, 9.552, 7.323], [7.862, 1.22, 6.228], [10.021, 2.527, 3.9], [3.98, 9.006, 6.328], [1.994, 10.65, 7.628], [9.106, 6.087, 10.291], [5.456, 7.119, 9.688], [6.819, 1.222, 1.239], [3.168, 8.015, 3.827], [0.91, 2.848, 10.486], [8.832, 9.972, 4.411], [3.238, 2.002, 6.738], [5.053, 5.015, 7.204], [1.813, 4.419, 1.545], [1.346, 9.857, 0.645], [9.885, 4.601, 2.127], [0.729, 8.104, 8.988], [9.724, 8.202, 6.628], [5.048, 1.053, 4.06], [2.619, 7.802, 0.329], [4.912, 8.353, 1.454], [2.702, 1.114, 10.471], [4.231, 4.964, 0.375], [3.413, 10.529, 2.485], [3.831, 2.541, 2.07], [0.553, 6.656, 0.984], [6.461, 4.509, 9.614], [2.34, 4.686, 6.421], [4.973, 5.759, 2.725], [7.538, 4.518, 5.5]], "Y": [[8.339, 10.402, 0.304], [3.52, 6.592, 5.83], [8.737, 2.676, 2.024], [9.101, 8.033, 8.794], [5.501, 8.726, 8.063], [2.907, 6.36, 1.905], [8.902, 6.4, 5.645], [9.103, 7.176, 1.734], [7.132, 0.009, 3.331]], "Zr": [[3.409, 9.603, 0.677], [10.605, 0.127, 3.597], [9.957, 2.04, 8.884]]}}, "structure_relaxed_by_dft": {"cubic_cell_side_angstrom": 10.63, "positions_angstrom": {"Al": [[7.054, 0.56, 7.608], [1.064, 0.924, 0.53], [2.868, 1.443, 3.147], [1.402, 7.775, 4.212], [1.358, 4.105, 7.866], [6.31, 7.968, 0.407], [5.866, 5.161, 1.037], [1.544, 1.11, 6.307], [3.209, 3.348, 5.671], [5.918, 5.024, 5.805], [0.852, 8.18, 0.097]], "Hf": [[5.403, 3.052, 3.285], [9.11, 9.996, 6.238], [0.125, 4.81, 0.237], [8.295, 4.82, 8.883], [6.158, 7.336, 3.241], [3.941, 9.808, 4.449], [0.659, 4.141, 3.587], [4.392, 5.522, 9.02], [2.179, 8.599, 7.713], [8.669, 2.919, 5.437], [2.921, 3.199, 0.278], [6.465, 2.516, 10.336], [3.622, 0.935, 8.485]], "O": [[10.139, 4.587, 5.219], [4.696, 4.0, 4.968], [8.659, 3.3, 7.537], [10.588, 0.659, 5.607], [1.591, 7.79, 5.967], [5.354, 0.386, 7.792], [5.62, 6.646, 5.192], [7.101, 8.894, 9.729], [4.611, 2.47, 9.614], [10.115, 0.857, 10.459], [9.701, 8.622, 0.214], [1.257, 1.363, 2.255], [0.781, 2.434, 7.472], [2.263, 2.971, 4.214], [9.538, 0.093, 8.109], [10.553, 4.693, 8.739], [7.532, 1.308, 9.137], [5.786, 9.156, 4.088], [2.218, 0.396, 4.656], [9.123, 0.581, 2.188], [8.723, 3.264, 10.349], [8.054, 6.945, 3.73], [7.295, 2.399, 3.776], [7.352, 8.88, 1.8], [6.519, 3.615, 1.565], [6.954, 6.512, 1.265], [0.33, 8.791, 3.346], [7.972, 6.346, 7.666], [1.495, 6.033, 3.812], [3.486, 7.004, 7.908], [3.736, 9.574, 9.171], [2.581, 4.392, 9.164], [7.363, 9.457, 7.187], [7.805, 1.21, 6.166], [9.969, 2.496, 3.843], [3.934, 8.983, 6.308], [1.938, 10.594, 7.609], [9.092, 6.051, 10.272], [5.397, 7.098, 9.702], [6.747, 1.142, 1.147], [3.157, 7.971, 3.801], [0.889, 2.845, 10.485], [8.766, 9.98, 4.301], [3.183, 1.972, 6.724], [5.171, 4.934, 7.334], [1.807, 4.395, 1.609], [1.399, 9.784, 0.672], [9.837, 4.591, 2.091], [0.748, 8.013, 8.941], [9.691, 8.145, 6.564], [4.764, 1.268, 4.054], [2.652, 7.709, 0.289], [4.884, 8.171, 1.518], [2.722, 1.11, 10.417], [4.186, 4.955, 0.416], [3.48, 10.449, 2.449], [3.862, 2.593, 2.026], [0.607, 6.639, 1.026], [6.416, 4.585, 9.804], [2.315, 4.648, 6.455], [5.101, 5.518, 2.734], [7.48, 4.515, 5.379]], "Y": [[8.328, 10.347, 0.252], [3.437, 6.51, 5.74], [8.65, 2.709, 1.999], [9.079, 8.012, 8.732], [5.484, 8.611, 7.991], [2.978, 6.321, 1.917], [8.893, 6.34, 5.623], [9.103, 7.179, 1.765], [7.051, 0.073, 3.239]], "Zr": [[3.434, 9.504, 0.663], [10.58, 0.18, 3.549], [9.833, 1.975, 8.82]]}}, "run_times": ["melt and quench on the learned potential PET-MAD-S 1.6 (with VASP's single points, to correct its pressure), 6 runs (98 to 101 atoms): 3,871 to 8,165 s each on 4 vCPUs (AMD EPYC, Intel Xeon).", "r²SCAN+rVV10 relaxation in VASP, 6 runs (98 to 101 atoms): 245 to 1,233 s each on 16 vCPUs (AMD EPYC, Intel Xeon).", "r²SCAN response to a field in VASP, 4 runs (98 to 101 atoms): 1,308 to 1,994 s each on 16 vCPUs (AMD EPYC, Intel Xeon).", "r²SCAN+rVV10 force constants in VASP, 4 runs (98 to 101 atoms): 486 to 1,108 s each on 16 vCPUs (AMD EPYC, Intel Xeon).", "r²SCAN+rVV10 elastic constants in VASP, 6 runs (98 to 101 atoms): 855 to 1,804 s each on 16 vCPUs (AMD EPYC, Intel Xeon).", "HSE06 levels in VASP, 4 runs (98 to 101 atoms): 182 to 330 s each on 16 vCPUs (AMD EPYC, Intel Xeon).", "r²SCAN optical spectrum in VASP, 4 runs (98 to 101 atoms): 475 to 1,458 s each on 16 vCPUs (AMD EPYC, Intel Xeon)."]}